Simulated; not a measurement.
{"formula": "La2RhCuAs2O2", "space_group": "P-4m2", "property": "Bader charges", "method": {"name": "r²SCAN, with Bader's analysis of the density", "program": "our DFT code", "known_error": "In our tests on over 100 crystals, our DFT code's and VASP's mean charges of an element differed by 0.01 e in the median, and by about 0.3 e at most, in perchlorates, where our DFT code's match a calculation with all the electrons."}, "notes": ["A Bader charge is not an oxidation state: in a salt it's usually smaller, and in an alloy it also counts how the atoms share the space.", "Our own script averages the atoms' charges, and gives any maximum of the density on a bond between two like atoms of a non-metal or metalloid to those atoms.", "Electrons between the atoms, as in an electride, count as an atom's unless the density has a maximum there.", "The remaining notes are on the crystal's structure and ground state.", "r²SCAN binds monovalent Cu in oxides too weakly against divalent Cu and the metal, by about 0.1 eV for each Cu atom in our test against measurement. So it makes Cu₂O unstable against CuO and Cu, though the real one is stable."], "values": {"mean_charges_e": {"La": 2.0, "Rh": -0.34, "Cu": 0.19, "As": -0.58, "O": -1.35}, "mean_basin_volumes_Å3": {"La": 19.7, "Rh": 19.1, "Cu": 13.4, "As": 23.4, "O": 13.6}}, "structure": {"cell": {"a": 4.149, "c": 8.467}, "sites": [["La", "2g", 0, 0.5, 0.3595], ["Rh", "1a", 0, 0, 0], ["Cu", "1b", 0.5, 0.5, 0], ["As", "2g", 0, 0.5, 0.851], ["O", "1c", 0.5, 0.5, 0.5], ["O", "1d", 0, 0, 0.5]], "relaxed_in": "r²SCAN", "starting_structure": "a calculated one from the Open Quantum Materials Database"}, "ground_state": {"method": "r²SCAN", "program": "our DFT code", "energy_above_hull_meV_per_atom": 27, "magnetic_order": "none"}, "run_times": {"this_property": ["Our DFT code, r²SCAN single point with Bader charges (8 atoms, 576 k-points): 34 s on 4 vCPUs (AMD EPYC)."]}}